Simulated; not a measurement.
{"formula": "Cr2VS4", "space_group": "Cm", "property": "relaxed structure and formation energy", "method": {"name": "r²SCAN", "program": "dft", "known_error": "On compounds other than oxides and halides in our tests, it missed measured formation enthalpies by 0.06 eV per atom and volumes by 1.6% on average. Its competing phases and elements may have used any of our builds. Put on one zero, their energies agreed within 0.13 meV per atom in nine of ten, but about one magnetic run in fifty ended in another state."}, "notes": ["A learned potential took the relaxation's first steps, and DFT finished it. No distortion of lower symmetry was looked for, except any that an order of spins or orbitals brings, so the crystal may be unstable against one.", "The hull is built from a list of measured and predicted phases of these elements, in the same method. Most of those were relaxed by a learned potential and then loosely by DFT, which in a few left the potential's cell as it was.", "In our tests the cohesive energies of 22 transition metals missed by 0.4 eV per atom on average, and a compound carries its elements' errors in proportion.", "A label such as Cr1 counts that element's sites, in the structure's order.", "The formation energy is relative to antiferromagnetic bcc Cr, bcc V and orthorhombic S₈.", "The relaxed crystal is itself among the listed phases, one from the Materials Project.", "Its gap is called direct or indirect in the zone of the magnetic cell, which is twice as large as the crystal's primitive cell and folds its bands.", "r²SCAN can choose the wrong magnetic order, or give one to a crystal that really has none."], "caution": "Some of these results are doubtful; see the notes after them.", "structure": {"cell": {"a": 12.637, "b": 3.417, "c": 6.069, "beta": 117.85}, "sites": [["Cr", "2a", 0, 0, 0], ["Cr", "2a", 0.2648, 0, 0.2825], ["V", "2a", 0.5204, 0, 0.5614], ["S", "2a", 0.1377, 0, 0.8425], ["S", "2a", 0.3807, 0, 0.7339], ["S", "2a", 0.6302, 0, 0.3092], ["S", "2a", 0.8897, 0, 0.2449]], "relaxed_in": "r²SCAN", "before_relaxation": {"source": "a calculated one from the Materials Project", "space_group": "Cm", "cell": {"a": 12.461, "b": 3.462, "c": 5.982, "beta": 117.15}, "sites": [["Cr", "2a", 0, 0, 0], ["Cr", "2a", 0.2708, 0, 0.2981], ["V", "2a", 0.5253, 0, 0.5892], ["S", "2a", 0.1466, 0, 0.8606], ["S", "2a", 0.3773, 0, 0.7502], ["S", "2a", 0.6313, 0, 0.3159], ["S", "2a", 0.8962, 0, 0.2695]]}}, "values": {"formation_energy_eV_per_atom": -1.112, "energy_above_hull_meV_per_atom": 45, "cohesive_energy_eV_per_atom": 4.46, "band_gap_eV": 0.33, "gap_is_direct": false, "least_direct_gap_eV": 0.45, "density_g_per_cm3": 4.06, "volume_Å3_per_atom": 16.55, "magnetic_order": "antiferromagnetic", "kind_of_order_is_decided_in_this_method": true, "net_moment_μB_per_formula_unit": 0.0, "dimensions_of_bonding": 3, "is_polar": true, "nearest_neighbours_Å": {"Cr–S": 2.34, "V–S": 2.38}, "neighbours": {"Cr1": "6 S at 2.34 to 2.50 Å and 1 Cr at 2.96 Å [CrS₆ octahedron, angles 85 to 95°]", "Cr2": "6 S at 2.39 to 2.47 Å, 1 V at 2.86 Å and 1 Cr at 2.96 Å [CrS₆ octahedron]", "V": "6 S at 2.38 to 2.52 Å and 1 Cr at 2.86 Å [VS₆ octahedron, angles 84 to 96°]", "S1": "2 Cr at 2.34 and 2.39 Å and 2 V at 2.38 Å", "S2": "3 Cr (2 at 2.35 and 1 at 2.43 Å) and 1 V at 2.44 Å", "S3": "4 Cr (2 at 2.47 and 2 at 2.50 Å) and 1 V at 2.50 Å", "S4": "3 Cr (2 at 2.41 and 1 at 2.47 Å) and 2 V at 2.52 Å"}, "shortest_distances_of_other_pairs_Å": {"V–V": 3.42}, "lowest_mixture_of_other_formulas": [{"formula": "Cr2S3", "space_group": "R-3", "share_of_atoms": 0.714, "formation_energy_eV_per_atom": -1.044, "structure_is_from": "the Materials Project"}, {"formula": "VS", "space_group": "P6_3/mmc", "share_of_atoms": 0.286, "formation_energy_eV_per_atom": -1.319, "structure_is_from": "the Materials Project"}], "energy_above_that_mixture_meV_per_atom": 11}, "notes_on_the_results": {"notes": ["Through its 6 S, Cr1 shares a face with 1 Cr, edges with 2 Cr and 4 V, and corners with 6 Cr (Cr–S–Cr 129 to 131°). Through its 6 S, Cr2 shares faces with 1 Cr and 1 V, edges with 2 Cr, and corners with 6 Cr (Cr–S–Cr 129 to 131°) and 6 V. Through its 6 S, V shares a face with 1 Cr, edges with 4 Cr and 2 V, and corners with 6 Cr.", "The crystal lies 45 meV per atom above another structure of this formula, one from the Materials Project in space group C2/m. That structure has a formation energy of −1.156 eV per atom and 16.8 Å³ per atom, and is listed with 7 atoms in its primitive cell. On its own mesh of k-points, that structure's gap is 0.7 eV in r²SCAN (a full calculation may find another magnetic order, and a gap that differs by about 1 eV).", "In its magnetic order, a distortion strains the crystal by up to 0.4% and shifts atoms by up to 0.07 Å, which is averaged out in the structure that is given. Before that averaging, Cr1 has 6 S at 2.34 to 2.53 Å; V has 6 S at 2.37 to 2.55 Å.", "Without a U, the gap in r²SCAN of a compound with moments on an open d shell can be several times too narrow."]}, "run_times": {"relaxation_and_ground_state": ["r²SCAN single point (7 atoms, 80 k-points, spin-polarised): 1.9 min on 4 vCPUs (AMD EPYC).", "r²SCAN relaxation, 10 runs (spin-polarised): from 14 s (14 atoms, 84 k-points, 6 steps) to 64 s (14 atoms, 225 k-points, 9 steps) on 16 vCPUs, summing to 5.2 min.", "r²SCAN single point (7 atoms, 384 k-points, light settings): 12 s on 4 vCPUs (AMD EPYC).", "r²SCAN single point, 31 runs (spin-polarised): from 7 s (7 atoms, 384 k-points, light settings) to 30 s (14 atoms, 200 k-points) on 16 vCPUs (AMD EPYC), summing to 7.7 min.", "r²SCAN single point with band energies, 3 runs (14 atoms, 200 k-points, spin-polarised): from 27 s (bands at 30 k-points) to 64 s (bands at 262 k-points) on 16 vCPUs (AMD EPYC), summing to 2.1 min.", "Together these used 4.2 vCPU-hours."]}}